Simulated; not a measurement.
{"formula": "Sr5CaO6", "space_group": "C2/m", "property": "quasiparticle band gap", "method": {"name": "G₀W₀ from r²SCAN, without phonons or spin–orbit coupling, but for the values that name the coupling", "program": "dft", "known_error": "In our tests on 25 oxides such as SnO₂, CaO and LaAlO₃, G₀W₀ from r²SCAN missed 12 measured band gaps by 0.4 eV on average, either way, and lay 0.3 above 13 edges of absorption."}, "notes": ["For the gap with spin–orbit coupling, each band edge is moved as the coupling moves it in r²SCAN.", "Excitons absorb light below this gap: by some tens of meV in a covalent semiconductor, by up to several tenths of an eV in an oxide, and by 1 to 4 eV where molecular ions or separate groups, such as NO₂⁻ or VO₄³⁻, hold them.", "The DFT code gives the quasiparticle levels, and our own scripts extrapolate them in plane waves and k-points and interpolate them onto a denser mesh of k-points.", "Coordinates of k are in the reciprocal axes of the conventional cell."], "structure": {"cell": {"a": 6.251, "b": 10.829, "c": 6.247, "beta": 109.48}, "sites": [["Sr", "2a", 0, 0, 0], ["Sr", "4g", 0, 0.3349, 0], ["Sr", "4h", 0, 0.1669, 0.5], ["Ca", "2d", 0, 0.5, 0.5], ["O", "4i", 0.2581, 0, 0.744], ["O", "8j", 0.2436, 0.3383, 0.7456]], "relaxed_in": "r²SCAN", "starting_structure": "a calculated one from the Alexandria database"}, "values": {"band_gap_eV": 5.7, "gap_type": "indirect, but nearly direct", "valence_top_at": "Γ", "conduction_bottom_at": "zone-boundary point k = (0, 1, 0)", "least_direct_gap_eV": 5.8, "least_direct_gap_at": "zone-boundary point k = (0.5, 0.5, −0.5)", "numerical_error_eV": 0.11, "quasiparticle_weight_at_valence_top": 0.76, "quasiparticle_weight_at_conduction_bottom": 0.85, "gap_between_the_same_states_in_r²SCAN_eV": 3.83, "gap_between_the_same_states_with_bare_exchange_eV": 13.3, "band_gap_with_spin_orbit_eV": 5.68, "least_direct_gap_with_spin_orbit_eV": 5.77}, "ground_state": {"method": "r²SCAN", "program": "dft", "energy_above_hull_meV_per_atom": 17, "band_gap_eV": 3.83, "magnetic_order": "none"}, "notes_on_the_results": {"notes": ["On 64 k-points, with the screening and the empty bands cut off at 100 eV, G₀W₀'s gap is an unconverged 5.12 eV. Extrapolating the mesh, from 27 and 64 points, changes that by −0.01 eV. Extrapolating the basis, by runs with harder PAW files and cutoffs of up to 260 eV on a coarser mesh, and by a remainder that is fitted to higher cutoffs in small cells, changes it by +0.59 eV. The numerical error is about ±0.11 eV, mostly from the basis.", "Spin–orbit coupling changes r²SCAN's gap by under 0.02 eV."]}, "run_times": {"this_property": ["G₀W₀@r²SCAN quasiparticle energies with their ground state, 4 runs (12 atoms): from 8 s (3 k-points, 501 bands, 100 eV screening cutoff) to 20 s (18 k-points, 501 bands, 100 eV screening cutoff) on 4 vCPUs (AMD EPYC), summing to 58 s.", "G₀W₀@r²SCAN quasiparticle energies with their ground state, 3 runs (12 atoms): from 13 s (3×3×3 k-mesh, 501 bands, 100 eV screening cutoff) to 48 s (4×4×4 k-mesh, 501 bands, 100 eV screening cutoff) on 16 vCPUs (AMD EPYC), summing to 82 s.", "r²SCAN single point with band energies, 2 runs (12 atoms, 60 k-points): 9 s (bands at 12 k-points) and 10 s (bands at 18 k-points) on 4 vCPUs (AMD EPYC).", "r²SCAN+SOC single point with band energies (12 atoms, 60 k-points, with a search for the band edges over many further k-points): 12 s on 16 vCPUs (AMD EPYC).", "Together these used 30 vCPU-minutes."]}}